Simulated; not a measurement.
{"formula": "Na2MgSn2S6", "space_group": "C2/m", "property": "electric field gradients and quadrupole couplings", "method": {"name": "r²SCAN", "program": "dft", "known_error": "In our tests on 74 crystals, 83 quadrupole couplings of various elements lay typically 10% from the measured ones, and within 25% four times in five, though small ones can be far off."}, "notes": ["The gradients are for atoms at rest. Vzz is the tensor's principal value of largest size. A coupling is the size of eQVzz/h, for the isotope's tabulated quadrupole moment Q (Stone, IAEA, INDC(NDS)-0833, 2021). A site's number counts its element's sites in the structure's order.", "Spin–orbit coupling is left out, which can move the gradients at and beside Sn. In our tests it moved some heavy elements' by next to nothing, and Bi's in Bi₂Se₃ by over half.", "The remaining notes are on the crystal's structure and ground state.", "The gap in r²SCAN is typically 20 to 30% too narrow, by our tests."], "values": {"sites": {"Na": {"Vzz_1e21_V_per_m2": -0.38, "asymmetry": 0.38, "Vzz_axis": "at 42° to its shortest bond (to S)", "isotope": "23Na", "quadrupole_coupling_size_MHz": 0.949, "highest_NQR_line_MHz": 0.486}, "Mg": {"Vzz_1e21_V_per_m2": -0.53, "asymmetry": 0.38, "isotope": "25Mg", "quadrupole_coupling_size_MHz": 2.53, "highest_NQR_line_MHz": 0.74}, "Sn": {"Vzz_1e21_V_per_m2": 3.4, "asymmetry": 0.07}, "S1": {"Vzz_1e21_V_per_m2": -9.38, "asymmetry": 0.5, "isotope": "33S", "quadrupole_coupling_size_MHz": 15.7, "highest_NQR_line_MHz": 8.2}, "S2": {"Vzz_1e21_V_per_m2": -8.39, "asymmetry": 0.62, "isotope": "33S", "quadrupole_coupling_size_MHz": 14.1, "highest_NQR_line_MHz": 7.47}}}, "structure": {"cell": {"a": 6.449, "b": 11.175, "c": 7.113, "beta": 107.79}, "sites": [["Na", "4g", 0, 0.165, 0], ["Mg", "2c", 0, 0, 0.5], ["Sn", "4h", 0, 0.3321, 0.5], ["S", "4i", 0.2681, 0, 0.2918], ["S", "8j", 0.2398, 0.1717, 0.7142]], "relaxed_in": "r²SCAN", "starting_structure": "a calculated one from the Alexandria database"}, "ground_state": {"method": "r²SCAN", "program": "dft", "energy_above_hull_meV_per_atom": 0, "magnetic_order": "none"}, "run_times": {"this_property": ["r²SCAN single point with electric field gradients (11 atoms, 180 k-points): 21 s on 4 vCPUs (Intel Xeon)."]}}